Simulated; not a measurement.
{"formula": "Er5Au2Bi", "space_group": "I4/mcm", "property": "surface energy and work function", "of": {"face": "(1 1 0)", "terminations": ["Er2Bi2, with 2 Er at 1.09 Å beneath it as cut", "2 Er, with Au at 0.18 Å beneath it as cut"]}, "method": {"name": "r²SCAN on a slab", "program": "our DFT code", "known_error": "In our r²SCAN tests, work functions were 0.2 eV too low on average and up to 0.7 (37 faces of 16 crystals), and five elements' mean surface energies within 21% of measurement; compounds' are untested."}, "notes": ["The surface stress is rough: in our test on one face of a metal, it went from 0.8 to 1.9 N/m with the mesh and the thickness.", "The cut breaks 13.6 Er–Er (3.53 to 3.59 Å), 10.9 Er–Au (2.96 to 3.11 Å) and 10.9 Er–Bi (3.36 Å) bonds per nm², for the two new faces together.", "The slab's two sides differ, so its energy and stress are their means, and any pair of numbers is in the order of the terminations.", "The slab is bare and stoichiometric. A learned potential (PET-OMat) chose its cut and starting positions, from which r²SCAN relaxed it, with its middle held. A reconstruction may have been missed, and no other thickness was tried.", "The values leave out spin–orbit coupling.", "The remaining notes are on the crystal's structure and ground state.", "Er is calculated as trivalent, with its 4f electrons held in the core, so their moment and levels are left out. Its PAW file is pslibrary's, regenerated with an added f projector that was set by agreement with VASP.", "The ground state's values with spin–orbit coupling are our DFT code's without it, plus the changes that VASP finds in r²SCAN, since our DFT code can't add it with our PAW files that hold 4f electrons in the core."], "values": {"mean_surface_energy_J_per_m2": 1.18, "work_function_eV": [3.27, 3.15], "mean_tensile_surface_stress_averaged_over_directions_N_per_m": 1.5, "outer_atoms_move_out_from_slab_middle_A": [{"Er": -0.07, "Bi": -0.03}, {"Er": -0.18}]}, "structure": {"cell": {"a": 8.022, "c": 12.921}, "sites": [["Er", "4c", 0, 0, 0], ["Er", "16l", 0.154, 0.654, 0.1395], ["Au", "8h", 0.3615, 0.8615, 0], ["Bi", "4a", 0, 0, 0.25]], "relaxed_in": "r²SCAN", "starting_structure": "a calculated one from the Materials Project", "slab": {"atoms": 32, "thickness_A": 11.3, "surface_cell": {"a": 8.6, "b": 8.6, "gamma": 97.4}}}, "ground_state": {"method": "r²SCAN", "program": "our DFT code", "energy_above_hull_meV_per_atom": 12, "magnetic_order_without_4f_moments": "none"}, "notes_on_the_results": {"notes": ["Another cut of this face gives 1.21 J/m², as the mean of its two sides."]}, "run_times": {"this_property": ["The learned potential PET-OMat, first guess at the structure, which DFT may not use (16 atoms): 9 s on 4 vCPUs (AMD EPYC).", "The learned potential PET-OMat, screening and relaxations of candidate slabs, 3 runs (at most 112 atoms): from 59 s (1 face) to 2.8 min (13 faces) on 16 vCPUs (AMD EPYC), summing to 4.8 min.", "Our DFT code, r²SCAN relaxation in a fixed cell, 7 runs (cell with vacuum): from 49 s (32 atoms, 25 k-points, 5 steps) to 8.2 min (64 atoms, 15 k-points, 6 steps) on 16 vCPUs (Intel Xeon), summing to 22 min.", "Our DFT code, r²SCAN single point, 13 runs: from 47 s (16 atoms, 539 k-points) to 19 min (64 atoms, 28 k-points, cell with vacuum) on 16 vCPUs (Intel Xeon), summing to 59 min.", "Together these used 23 vCPU-hours.", "These runs were for 7 cuts of its faces together."]}}